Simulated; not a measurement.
{"formula": "AgPdTeO6", "space_group": "P-31c", "property": "magnetic ordering temperature, exchange couplings and magnons", "method": {"name": "r²SCAN linear response, with a classical Monte Carlo", "program": "The DFT code and UppASD 6.0.2"}, "notes": ["These values belong to the calculated collinear order, which may well not be the real one, and another order would have others.", "The spins are turned slightly, with all the electrons free to relax, and the energy is mapped on E = −Σ J e·e over pairs of unit vectors, so a positive J favours parallel spins.", "The Curie–Weiss temperature is much rougher than an ordering temperature, and can have the wrong sign where couplings compete.", "A coupling's neighbours are the number of such pairs that an atom of its first site has, on average.", "The values leave out spin–orbit coupling.", "The remaining notes are on the crystal's structure and ground state.", "Without a U, r²SCAN can turn an insulating oxide or halide with moments into a metal.", "r²SCAN can give a metal moments that are too large, or that the real one lacks, and can choose the wrong order."], "caution": "Some of these results are doubtful; see the notes after them.", "structure": {"cell": {"a": 5.173, "c": 9.505}, "sites": [["Ag", "2b", 0, 0, 0], ["Pd", "2c", "1/3", "2/3", 0.25], ["Te", "2d", "2/3", "1/3", 0.25], ["O", "12i", 0.0071, 0.3672, 0.6372]], "relaxed_in": "r²SCAN", "starting_structure": "a calculated one from the Alexandria database"}, "values": {"curie_temperature_K": 157, "mean_field_temperature_K": 199, "curie_weiss_temperature_K": 199, "model_keeps_the_order": true, "magnon_bandwidth_meV": 239, "spin_wave_stiffness_meV_Å2": 442, "exchange_stiffness_pJ_per_m": 1.6, "mean_spins_with_what_they_induce_μB": {"Ag": 1.0}, "chief_couplings": [{"pair": "Ag–Ag", "distance_Å": 4.75, "neighbours": 2, "J_meV": 3.38}, {"pair": "Ag–Ag", "distance_Å": 5.17, "neighbours": 6, "J_meV": 1.64}, {"pair": "Ag–Ag", "distance_Å": 7.02, "neighbours": 6, "J_meV": 5.68}, {"pair": "Ag–Ag", "distance_Å": 7.02, "neighbours": 6, "J_meV": 2.45}, {"pair": "Ag–Ag", "distance_Å": 8.96, "neighbours": 6, "J_meV": -0.93}, {"pair": "Ag–Ag", "distance_Å": 9.51, "neighbours": 2, "J_meV": -0.87}, {"pair": "Ag–Ag", "distance_Å": 10.14, "neighbours": 12, "J_meV": 0.21}, {"pair": "Ag–Ag", "distance_Å": 10.82, "neighbours": 6, "J_meV": -0.93}, {"pair": "Ag–Ag", "distance_Å": 10.82, "neighbours": 6, "J_meV": -0.14}]}, "ground_state": {"method": "r²SCAN", "program": "dft", "energy_above_hull_meV_per_atom": 4, "magnetic_order": "ferromagnetic"}, "notes_on_the_results": {"notes": ["An oxide or a halide without a gap is often a false metal, whose couplings can be far from the real crystal's.", "In this calculation it is a metal. Divalent silver is like divalent copper, for which KCuF₃ came out over four times too warm, and it has hardly been tested here.", "All of one atom's couplings add up to: Ag +51.4 meV. The model fades them out between 12 and 24 Å, and each sum is of the faded ones, though the chief couplings are given whole.", "In the model this order is stable against every small turn, so no spiral, canting or other order lies lower.", "Moments this small change their size as they turn, which the model leaves out, so the temperatures may be wrong by a factor of two or more.", "The magnons are from linear spin-wave theory without anisotropy. The higher magnons would be broadened by the electrons' spin flips. The model holds these small moments at a fixed size, so its magnons may be far off.", "The response is on a k-mesh of 600 points, with a smearing of 0.1 eV.", "A metal's distant couplings converge slowly. In our test on 142 metals of up to 16 atoms, by the force theorem, a k-mesh 1.5 times as fine, with the couplings faded out by 36 Å, changed the mean-field temperature by a median 1%. It changed those stiffnesses and magnon speeds that we would give as values by a median 3%, and one in ten by over 14%, and it reversed the order's stability against small turns in 9 of the metals.", "The remaining notes are on the crystal's structure and ground state.", "The Ag ions lie on a symmetry axis and, by a rough count from the net moment, may have their d level partly filled. Uniform strains that split it led to no clearly lower state, but no run started from a Jahn–Teller distortion that alternates from ion to ion. So r²SCAN could have missed a gap that needs such a distortion, or an order of the orbitals or charges."]}, "run_times": {"this_property": ["r²SCAN single point (18 atoms, 75 k-points, spin-polarised, light settings): 13 s on 4 vCPUs (AMD EPYC).", "r²SCAN single point with exchange couplings (18 atoms, 600 k-points, spin-polarised): 2.5 min on 16 vCPUs (Intel Xeon).", "UppASD, classical Heisenberg Monte Carlo temperature scan with the model's ground state and spin waves (2 spins and 526 couplings per cell, supercells of some thousands of spins): 3.8 min on 2 vCPUs (AMD EPYC).", "Together these used 48 vCPU-minutes."]}}